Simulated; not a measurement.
{"subject": "A step of wet etching: the Si–Si bond of SiH₂–Si on an edge of a ten-atom cage cut from silicon and capped with H, as on a (100) face, attacked in water by peracetic acid, as an oxidant, with 3 further water molecules", "context": "The cluster is a free molecule that stands for one site of silicon, with no lattice to hold it. The etchant is met in mixtures of HF, H₂O₂ and acetic acid. Clusters and etchants are crossed systematically, so this needn't be a workable etch, and one step's rate isn't a film's etch rate.", "cluster_smiles": "[SiH2]1[SiH]2[SiH2][SiH]3[SiH2][SiH]1[SiH2][SiH:2]([SiH2]2)[SiH2:1]3", "etchant_smiles": "[OH:3][O:4]C(C)=O", "numbered_atoms": "1 is the centre, 2 leaves it, and 3 or an atom like it attacks, and parts from 4. Protons on N, O, S and halogens are free to move, so the names are of the starting forms.", "total_charge": 0, "method": {"search": "A learned potential (OrbMol-v2), with a correction for the solvent that we fitted to DFT, searched at random for the complexes, intermediates and saddles, with protons passing directly or by way of the other molecules. It kept only paths on which the named etchant breaks the named bond, though a water may bind the centre too, and which leave the cluster's other bonds whole. So an attack by another of the molecules, on another bond or on a capping group may be faster. Most of that search ran on a quicker network that we taught to copy the potential, which then refined the lowest. All structures are closed shells, so no path by way of radicals, or of the solid's own electrons and holes, was searched.", "structures_and_vibrations": "B3LYP-D4 in PySCF, in a C-PCM continuum of water with SMD's radii (but at least 2 Å for metals), then converged the lowest candidates, followed each saddle downhill to both its ends by relaxations in short steps, and gave the vibrations, by differences of its forces. Its basis is def2-SVP on H to F, and def2-TZVP on heavier atoms without the main groups' f functions, with diffuse functions on N, chalcogens and halogens. Every structure, vibration and energy here is from DFT or beyond. ", "energies": "Final energies are single points by PySCF, in the def2-TZVPD basis with density fitting, in SMD's continuum of water at 25 °C, with SMD18's radii for Br and I and at least 2 Å for each metal. Elements past Kr have def2's scalar-relativistic core potentials, and there is no other relativity, no spin–orbit coupling and no counterpoise correction. The second continuum is C-PCM, with 1.2 times the van der Waals radii (1.32 Å for H, and at least 2.4 Å for metals) and no surface tensions. The values in a vacuum are on the same structures. There most ions with two or more negative charges don't bind their last electrons, which only the basis holds in. CCSD(T) is a composite estimate of its basis limit in a vacuum, with ωB97M-V's solvation energy added: Hartree–Fock in quadruple zeta, MP2's correlation extrapolated from triple and quadruple zeta (both by PySCF), and Psi4's DLPNO-CCSD(T) less its local MP2 in triple zeta, with its normal cut-offs, but for a tight one on pairs and looser ones on triples. The bases are jun-cc-pV(n+d)Z for H, B to F and Al to Cl, cc-pwCVnZ for the d block, and aug-cc-pwCVnZ less its highest diffuse shell for the heavier p block, with core potentials from Cu on. The d block's outer cores and the heavier p block's d shells are correlated, and other cores are frozen. On 14 small reactions of ours, the local approximation was 0.014 eV (0.6% of their mean size) from canonical CCSD(T) on average, and at most 0.04 eV (3%), and bound every complex a little too weakly.", "charges_and_bond_orders": "Charges, Wiberg's bond orders (both in intrinsic atomic orbitals) and frontier levels are ωB97M-V's in SMD. Atoms are numbered by their lines in that point's own structure, and angles are in degrees.", "free_energies": "A free energy adds to each method's energy the zero-point and thermal terms of a rigid rotor and harmonic oscillator, with Grimme's free-rotor entropy for soft modes, at 1 mol/L. Each state is the lowest arrangement that was found for it, with no symmetry number or entropy of conformers, so values are for one bond. Changes of conformer and of hydrogen bonds, the moves of protons away from an intermediate's centre or within the reactants' and products' complexes, and a metal's uptake of water are all taken to be fast.", "barriers_and_rates": "The barrier is the largest rise in free energy along the path, from the separate reactants, their complex, or any intermediate that is reached before that rise's top. B3LYP-D4, with estimated thermal terms, judges which minima off the path are so reached. But where such a minimum seemed deep enough to raise the barrier, and its way in lay within about 30 kJ/mol of that top, ωB97M-V at 25 °C settles it for all methods. Every method's barrier is along the path that is lowest by ωB97M-V, which needn't be its own lowest. Rates are Eyring's, with no tunnelling or recrossing. The continuum is that of pure water at 25 °C at every temperature, which is a rough stand-in for a hot or concentrated bath, and its own entropy is counted in the energy. Bringing molecules together costs a gas's entropy here, so a barrier from the separate reactants probably grows too fast with temperature, by roughly 15 kJ/mol in 100 K, and these rates give no reliable activation energy."}, "known_errors": "These calculations missed their check against measurements, in every method. On 31 measured rates of molecules in water, ωB97M-V's barriers are 13 kJ/mol (17%) off on average, which is over a hundredfold in rate. It orders 49 of 53 clearly different pairs of molecules' rates rightly, but its differences are about as far off as the measured ones are large. Against 19 etch rates of Si, Ge and their compounds, each taken as one site's barrier, it's 27 kJ/mol (30%) off, and orders only 16 of 21 clear pairs rightly, so it doesn't predict selectivities. Its 22 activation energies are 30 kJ/mol (51%) too low on average. No molecule tested an oxidation, fluoride's attack on Si, or any bond of Si or Ge but Si–O, and nothing tested HfO₂, ZrO₂, a low-k film or any III–V compound but AlN. For Si–Si and Si–H bonds, ωB97M-V's barriers are 4 kJ/mol (5%) off on average against five etch rates of silicon, in baths with no oxidant. In our oxidations by peroxides, ωB97M-V is on average 14 kJ/mol (about 12% of the barrier) above CCSD(T) at 100 highest saddles whose O–O is over 1.7 Å, by up to 49, but on average level with it at 292 shorter ones. So a barrier with a long O–O is probably too high, and its choice between two mechanisms with unlike O–O lengths is unreliable. The products' complex is the lowest oxidised form that was found, which may lie further steps beyond the last saddle. In our own tests, three new searches in place of the one, with an earlier and less thorough way of following them up, moved 102 barriers by 4 kJ/mol (6%) on average, 13 of them by over 10, and by at most 26. Converging and vibrating the structures again in a triple-zeta basis on every atom moved 21 smaller cases' barriers by 1.2 kJ/mol (1.4%) on average, and by at most 4. The forces leave out the grid's response. Adding it, on a finer grid, moved 34 structures' free energies by 0.3 kJ/mol on average (0.4% of a typical barrier), and by at most 3.", "separate_reactants": {"about": "The zero of every level is the cluster alone at 1 mol/L, and the etchant together with its waters at 1 mol/L, each in the continuum.", "cluster": {"centre": "Si10", "centre's_charge": 0.24, "centre's_neighbours": [{"atoms": "Si10–Si8", "group": "SiH(Si)(Si), which leaves", "length_ang": 2.347, "bond_order": 0.99, "charge": 0.03}, {"atoms": "Si10–Si4", "group": "SiH(Si)(Si)", "length_ang": 2.348, "bond_order": 0.99, "charge": 0.03, "angle_from_the_leaving_atom": 110}, {"atoms": "Si10–H25", "group": "H", "length_ang": 1.49, "bond_order": 0.96, "charge": -0.1, "angle_from_the_leaving_atom": 110}, {"atoms": "Si10–H26", "group": "H", "length_ang": 1.49, "bond_order": 0.96, "charge": -0.1, "angle_from_the_leaving_atom": 110}], "highest_filled_eV": -9.508, "lowest_empty_eV": 0.382}, "etchant_with_its_waters": {"molecules": "C₂H₄O₃ + 3 H₂O", "highest_filled_eV": -11.032}}, "mechanism": "oxidation in one step", "lowest_path_found": [{"point": "the reactants' complex", "molecules": "Si₁₀H₁₆ + C₂H₄O₃ + 3 H₂O", "free_energy_at_25_C_kJ_per_mol": {"ωB97M-V": 23.4, "PBE0-D3(BJ)": 22.2, "r²SCAN-D4": 25.7, "LC-ωPBE-D3(BJ)": 21.5, "ωB97M-V in C-PCM": 34.4}, "energy_without_thermal_terms_by_ωB97M-V_kJ_per_mol": -31.1, "centre": "Si10", "centre's_charge": 0.24, "centre's_neighbours": [{"atoms": "Si10–Si8", "group": "SiH(Si)(Si), which leaves", "length_ang": 2.345, "bond_order": 0.99, "charge": 0.02}, {"atoms": "Si10–Si4", "group": "SiH(Si)(Si)", "length_ang": 2.347, "bond_order": 0.99, "charge": 0.04, "angle_from_the_leaving_atom": 110}, {"atoms": "Si10–H33", "group": "H", "length_ang": 1.489, "bond_order": 0.96, "charge": -0.1, "angle_from_the_leaving_atom": 110}, {"atoms": "Si10–H34", "group": "H", "length_ang": 1.491, "bond_order": 0.96, "charge": -0.11, "angle_from_the_leaving_atom": 110}], "imaginary_modes_counted_as_real_per_cm": ["11i"]}, {"point": "saddle 1", "what": "Between the two ends of its descents, Si8–O11 forms, Si10–O11 forms, Si10–Si8 breaks, O11–O12 breaks and H39 moves from O11 to O12.", "unstable_mode_per_cm": "510i", "that_mode_mostly_changes": ["O11–O12", "Si8–O11"], "free_energy_at_25_C_kJ_per_mol": {"ωB97M-V": 120.6, "PBE0-D3(BJ)": 105.6, "r²SCAN-D4": 76.6, "LC-ωPBE-D3(BJ)": 142.0, "ωB97M-V in C-PCM": 138.9}, "energy_without_thermal_terms_by_ωB97M-V_kJ_per_mol": 70.5, "centre": "Si10", "centre's_charge": 0.57, "centre's_neighbours": [{"atoms": "Si10–Si8", "group": "SiH(Si)(Si), which leaves", "length_ang": 2.458, "bond_order": 0.73, "charge": 0.01}, {"atoms": "Si10–Si4", "group": "SiH(Si)(Si)", "length_ang": 2.453, "bond_order": 0.79, "charge": -0.07, "angle_from_the_leaving_atom": 97}, {"atoms": "Si10–O11", "group": "O(O)", "length_ang": 1.821, "bond_order": 0.44, "charge": -0.54, "hydrogen_bonds_accepted": 1, "angle_from_the_leaving_atom": 71}, {"atoms": "Si10–H33", "group": "H", "length_ang": 1.498, "bond_order": 0.9, "charge": -0.17, "angle_from_the_leaving_atom": 126}, {"atoms": "Si10–H34", "group": "H", "length_ang": 1.493, "bond_order": 0.91, "charge": -0.16, "angle_from_the_leaving_atom": 120}], "other_changing_bonds": [{"atoms": "Si8–O11", "length_ang": 2.549, "bond_order": 0.15}, {"atoms": "O11–O12", "length_ang": 1.64, "bond_order": 0.74}, {"atoms": "O11–H39", "length_ang": 1.564, "bond_order": 0.16}], "other_imaginary_modes_counted_as_real_per_cm": ["16i"]}, {"point": "the products' complex", "molecules": "Si₁₀H₁₆O + C₂H₄O₂ + 3 H₂O", "free_energy_at_25_C_kJ_per_mol": {"ωB97M-V": -445.3, "PBE0-D3(BJ)": -420.4, "r²SCAN-D4": -427.0, "LC-ωPBE-D3(BJ)": -437.9, "ωB97M-V in C-PCM": -438.4}, "energy_without_thermal_terms_by_ωB97M-V_kJ_per_mol": -506.0, "centre": "Si10", "centre's_charge": 0.84, "centre's_neighbours": [{"atoms": "Si10–Si8", "group": "SiH(O)(Si)(Si), which leaves", "length_ang": 3.146, "bond_order": 0, "charge": 0.66}, {"atoms": "Si10–Si4", "group": "SiH(Si)(Si)", "length_ang": 2.348, "bond_order": 0.95, "charge": -0.01}, {"atoms": "Si10–O11", "group": "O(Si)", "length_ang": 1.663, "bond_order": 0.71, "charge": -0.99, "hydrogen_bonds_accepted": 1}, {"atoms": "Si10–H33", "group": "H", "length_ang": 1.481, "bond_order": 0.93, "charge": -0.14}, {"atoms": "Si10–H34", "group": "H", "length_ang": 1.485, "bond_order": 0.92, "charge": -0.15}]}], "barrier": {"at_25_C_kJ_per_mol": {"ωB97M-V": 120.6, "PBE0-D3(BJ)": 105.6, "r²SCAN-D4": 76.6, "LC-ωPBE-D3(BJ)": 142.0, "ωB97M-V in C-PCM": 138.9}, "range_over_the_methods_kJ_per_mol": 65.4, "that_range_as_percent_of_ωB97M-V's_barrier": 54, "by_ωB97M-V_it_runs": "from the separate reactants to saddle 1", "its_parts_by_ωB97M-V_kJ_per_mol": {"energy_in_a_vacuum": 131.1, "the_continuum": -60.6, "zero_point_energy": -1.4, "thermal_enthalpy": 3.1, "minus_T_times_entropy": 48.4}, "the_same_rise_by_the_structures'_B3LYP-D4_kJ_per_mol": 113.2}, "rates": [{"celsius": 25, "barrier_by_ωB97M-V_kJ_per_mol": 120.6, "log10_of_the_rate_per_second_with_1_mol_per_L_of_etchant": {"ωB97M-V": -8.3, "PBE0-D3(BJ)": -5.7, "r²SCAN-D4": -0.6, "LC-ωPBE-D3(BJ)": -12.1, "ωB97M-V in C-PCM": -11.5}, "log10_of_the_dilute_rate_constant_from_the_separate_reactants_by_ωB97M-V_L_per_mol_s": -8.3}, {"celsius": 80, "barrier_by_ωB97M-V_kJ_per_mol": 130.4, "log10_of_the_rate_per_second_with_1_mol_per_L_of_etchant": {"ωB97M-V": -6.4, "PBE0-D3(BJ)": -4.2, "r²SCAN-D4": 0.1, "LC-ωPBE-D3(BJ)": -9.6, "ωB97M-V in C-PCM": -9.1}}], "net_reaction": {"about": "That bond's reaction with the neutral reagent, between separate molecules in the continuum with no explicit water, each at 1 mol/L but for water, which is pure. The path's own products may differ from these, as by taking up water. Against eight measured equilibria, ωB97M-V's net reactions are 28 kJ/mol (109%) too favourable for the four in which HF replaces a borate's OH, and 6 (47%) off on average for the rest.", "smiles": "CC(=O)OO + [SiH2]1[SiH]2[SiH2][SiH]3[SiH2][SiH]1[SiH2][SiH]([SiH2]2)[SiH2]3 >> CC(=O)O + O1[SiH2][SiH]2[SiH2][SiH]3[SiH2][SiH]1[SiH2][SiH]([SiH2]2)[SiH2]3", "free_energy_at_25_C_kJ_per_mol": {"ωB97M-V": -466.8, "PBE0-D3(BJ)": -439.4, "r²SCAN-D4": -446.8, "LC-ωPBE-D3(BJ)": -456.5, "CCSD(T)": -468.9, "ωB97M-V in C-PCM": -466.9}, "energy_without_thermal_terms_by_ωB97M-V_kJ_per_mol": -472.1}, "other_saddles_or_held_points": {"about": "These are the structures' own B3LYP-D4 energies, with no thermal terms, above the reactants' complex. None is on the paths above.", "list": [{"between": ["the reactants' complex", "an adduct"], "is_a_saddle": true, "energy_kJ_per_mol": 69.2, "changing_bonds_ang": ["Si–O 2.11", "O–H 1.53", "O–H 1.15", "O–H 1.03", "O–H 1.28"]}, {"between": ["an adduct", "a side reaction's product"], "is_a_saddle": true, "energy_kJ_per_mol": 98.1, "changing_bonds_ang": ["Si–H 1.56", "O–O 1.68", "O–H 1.75", "O–H 1.43", "O–H 1.07"]}]}, "starts_in_the_search": 6818, "series": ["A bond on an edge of a ten-atom cage cut from silicon and capped with H, as on a (100) face, in which what changes is the centre's groups", "Si–Si bonds of a centre with H in cages cut from silicon, in which what changes is the site", "MH₂–M′ in a ten-atom cage, as on a (100) face, in which what changes is the elements", "SiH₂–Si on an edge of a ten-atom cage cut from silicon and capped with H, as on a (100) face with each etchant"], "structures_ang": {"the separate cluster": ["Si 2.608 -0.470 -0.555", "Si 1.339 -1.629 1.045", "Si -0.480 -2.666 -0.016", "Si -1.821 -1.046 -1.058", "Si -0.543 0.114 -2.649", "Si 1.279 1.159 -1.601", "Si 0.479 2.664 0.014", "Si -0.793 1.516 1.619", "Si 0.545 -0.113 2.651", "Si -2.605 0.468 0.556", "H 3.126 -1.426 -1.574", "H 3.776 0.179 0.103", "H 2.189 -2.660 1.708", "H -1.287 -3.418 0.986", "H 0.016 -3.638 -1.030", "H -2.979 -1.706 -1.727", "H -0.052 -0.833 -3.688", "H -1.392 1.138 -3.322", "H 2.089 1.896 -2.615", "H -0.364 3.701 -0.643", "H 1.624 3.352 0.674", "H -1.299 2.478 2.642", "H -0.253 -0.840 3.678", "H 1.694 0.539 3.339", "H -3.433 -0.253 1.562", "H -3.466 1.494 -0.097"], "the reactants' complex": ["Si 2.849 -2.003 2.543", "Si 1.036 -3.292 1.793", "Si -0.738 -3.079 3.316", "Si -1.386 -0.828 3.472", "Si 0.435 0.459 4.205", "Si 2.219 0.253 2.694", "Si 1.548 1.002 0.573", "Si -0.282 -0.262 -0.170", "Si 0.352 -2.517 -0.315", "Si -2.055 -0.072 1.353", "O -0.994 1.676 -4.420", "O -0.094 0.569 -4.321", "C 1.034 0.866 -3.642", "C 1.977 -0.298 -3.650", "O 1.243 1.942 -3.119", "O -3.059 0.877 -3.045", "O -0.444 3.703 -1.718", "O -2.980 2.839 -1.196", "H 3.993 -2.144 1.598", "H 3.298 -2.494 3.876", "H 1.444 -4.724 1.695", "H -1.893 -3.904 2.866", "H -0.316 -3.576 4.655", "H -2.518 -0.694 4.434", "H 0.864 0.001 5.557", "H 0.029 1.888 4.316", "H 3.377 1.065 3.172", "H 2.681 0.862 -0.382", "H 1.180 2.445 0.639", "H -0.724 0.216 -1.507", "H 1.466 -2.670 -1.290", "H -0.796 -3.333 -0.802", "H -3.218 -0.868 0.871", "H -2.492 1.351 1.449", "H -1.799 1.335 -3.901", "H 1.503 -1.211 -4.030", "H 2.836 -0.036 -4.288", "H 2.345 -0.453 -2.626", "H -3.881 0.965 -3.552", "H -3.114 1.562 -2.326", "H 0.079 3.801 -0.908", "H 0.067 3.071 -2.267", "H -3.023 2.555 -0.270", "H -2.049 3.149 -1.331"], "saddle 1": ["Si 4.629 0.994 0.640", "Si 3.073 2.738 0.854", "Si 2.265 3.308 -1.268", "Si 1.105 1.444 -2.094", "Si 2.726 -0.204 -2.493", "Si 3.639 -0.844 -0.434", "Si 1.846 -1.581 0.879", "Si 0.207 0.076 1.199", "Si 1.220 2.005 2.089", "Si -0.905 0.704 -0.901", "O -2.150 0.007 0.231", "O -3.696 0.060 -0.311", "C -4.424 0.927 0.371", "C -5.854 0.957 -0.122", "O -4.017 1.616 1.295", "O -2.249 -2.578 0.243", "O -1.238 -3.501 2.425", "O -0.848 -3.270 -1.807", "H 5.805 1.470 -0.142", "H 5.127 0.581 1.983", "H 3.711 3.898 1.545", "H 3.389 3.736 -2.150", "H 1.350 4.479 -1.132", "H 0.588 1.843 -3.449", "H 2.103 -1.409 -3.117", "H 3.805 0.252 -3.417", "H 4.644 -1.938 -0.584", "H 1.236 -2.791 0.259", "H 2.336 -1.989 2.228", "H -0.601 -0.457 2.338", "H 0.216 3.105 2.169", "H 1.633 1.689 3.488", "H -1.238 -0.229 -2.025", "H -1.586 2.026 -1.031", "H -0.749 -2.471 -2.351", "H -5.989 0.397 -1.055", "H -6.154 2.006 -0.261", "H -6.490 0.518 0.663", "H -2.198 -1.556 0.277", "H -1.850 -2.951 1.108", "H -0.894 -2.762 2.954", "H -1.904 -3.925 2.990", "H 0.058 -3.497 -1.538", "H -1.677 -2.880 -0.550"], "the products' complex": ["Si 4.561 0.685 0.140", "Si 3.077 2.455 -0.278", "Si 2.424 2.297 -2.525", "Si 1.227 0.313 -2.879", "Si 2.457 -1.572 -2.194", "Si 3.429 -1.363 -0.062", "Si 1.841 -1.442 1.664", "Si 0.229 0.215 1.273", "Si 1.232 2.344 1.173", "Si -0.799 0.390 -1.696", "O -0.540 -0.182 -0.156", "O -3.844 0.350 -0.159", "C -3.655 0.636 1.114", "C -3.390 2.092 1.370", "O -3.690 -0.215 2.001", "O -2.311 -2.573 2.602", "O -4.078 -2.188 -0.691", "O -1.552 -2.912 -0.011", "H 5.686 0.754 -0.833", "H 5.131 0.796 1.511", "H 3.772 3.757 -0.060", "H 3.642 2.324 -3.381", "H 1.569 3.457 -2.903", "H 0.913 0.178 -4.332", "H 1.575 -2.772 -2.225", "H 3.558 -1.797 -3.173", "H 4.399 -2.484 0.108", "H 1.200 -2.783 1.745", "H 2.520 -1.164 2.961", "H -0.798 0.233 2.345", "H 0.223 3.375 0.800", "H 1.700 2.636 2.558", "H -1.804 -0.500 -2.323", "H -1.334 1.773 -1.623", "H -3.160 -2.533 -0.522", "H -4.212 2.697 0.960", "H -2.472 2.390 0.839", "H -3.277 2.281 2.444", "H -1.578 -2.293 3.171", "H -2.812 -1.750 2.415", "H -4.230 -2.311 -1.641", "H -3.965 -0.648 -0.324", "H -1.120 -2.052 -0.165", "H -1.745 -2.894 0.958"]}, "run_times": ["search by a learned potential (OrbMol-v2) plus a model of solvation (44 atoms): 1,080 s on 32 vCPUs (AMD EPYC).", "convergence of saddles, with the descents to their ends, by B3LYP-D4 in C-PCM water, in PySCF, 8 runs (44 atoms): 578 to 6,751 s each on 32 vCPUs (AMD EPYC).", "relaxation of the lowest candidates by B3LYP-D4 in C-PCM water, in PySCF, 2 runs (44 atoms): 1,514 to 2,638 s each on 32 vCPUs (AMD EPYC, Intel Xeon).", "vibrations by B3LYP-D4 in C-PCM water, in PySCF, 11 runs (26 to 44 atoms): 543 to 3,453 s each on 32 vCPUs (AMD EPYC, Intel Xeon).", "def2-TZVPD single points in PySCF, in four functionals in SMD water, and in ωB97M-V also in C-PCM and a vacuum, 4 runs (44 atoms): 1,234 to 2,059 s each on 16 vCPUs (AMD EPYC).", "search by a learned potential (OrbMol-v2) plus a model of solvation, 3 runs (18 to 27 atoms): 37 to 634 s each on 16 vCPUs (AMD EPYC, Intel Xeon).", "relaxation of the lowest candidates by B3LYP-D4 in C-PCM water, in PySCF, 2 runs (26 to 27 atoms): 52 to 148 s each on 16 vCPUs (AMD EPYC, Intel Xeon).", "relaxation of the lowest candidates by B3LYP-D4 in C-PCM water, in PySCF, 3 runs (8 to 18 atoms): 30 to 246 s each on 4 vCPUs (AMD EPYC).", "vibrations by B3LYP-D4 in C-PCM water, in PySCF (18 atoms): 214 s on 16 vCPUs (AMD EPYC).", "search by a learned potential (OrbMol-v2) plus a model of solvation, 2 runs (8 to 9 atoms): 22 to 279 s each on 4 vCPUs (AMD EPYC).", "vibrations by B3LYP-D4 in C-PCM water, in PySCF, 2 runs (8 to 9 atoms): 50 to 58 s each on 4 vCPUs (AMD EPYC).", "def2-TZVPD single points in PySCF, in four functionals in SMD water, and in ωB97M-V also in C-PCM and a vacuum, 4 runs (8 to 26 atoms): 44 to 874 s each on 4 vCPUs (AMD EPYC).", "def2-TZVPD single points in PySCF, in four functionals in SMD water, and in ωB97M-V also in C-PCM and a vacuum (27 atoms): 681 s on 8 vCPUs (Intel Xeon)."]}